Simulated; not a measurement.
{"property": "XPS core-level shifts at a defect", "host": "zinc-blende GaAs", "formula": "GaAs", "space_group": "F-43m", "defect": "Cu on a site of Ga next to Si on a site of As", "symbol": "Cu_Ga–Si_As(-1)", "charge": -1, "series": ["Core-level shifts of the host's atoms around a guest on a site of Ga next to Si on a site of As in zinc-blende GaAs"], "method": "Every value is calculated by DFT, and not measured, in the plane-wave PAW program VASP 6.6.1. The cell has 216 sites, on a lattice from r²SCAN in our DFT code, with one mean-value k-point, a cutoff of 410 eV, a finer grid for the density than usual and the PAW files As_GW, Cu, Ga_GW and Si_GW. The start is the lowest state of this charge in an earlier search of many sites, shapes and spins, in r²SCAN and HSE06. Its relaxation is in the meta-GGA r²SCAN, as a closed shell. That state's bonds, charges and core levels are used to choose at most three atoms, within 5.5 Å of the defect. On that structure, r²SCAN, the screened hybrid HSE06 and the GGA PBEsol give each one's binding energy as the difference of two total energies (ΔSCF), without and with a whole core hole. Its electron leaves the cell, the valence electrons relax, and the atoms and the other core electrons are held. The hole has no spin, and there is no spin–orbit coupling. Such an energy holds a constant of the PAW file, so only its shift is given, from a reference in the same supercell. Our own code aligns each cell with the perfect one by its far atoms' core levels, and takes out the potential of a charged defect's images, as Kumagai and Oba's point charges (Phys. Rev. B 89, 195205) in the crystal's calculated static permittivity. Bader charges are from critic2, with the smooth valence density summed in the whole density's basins, so they can differ from all-electron ones. The warm-ups start from neutral atoms' density, which in a charged cell draws a harmless warning from VASP's mixer (BRMIX).", "definitions": "A positive shift is to a higher binding energy. It's that between two peaks of one sample, with one Fermi level, in the limit of few defects. A defect that moves the Fermi level also moves all the peaks together, which isn't counted. A charged defect's own potential is counted, with no screening by free carriers or by a nearby defect of the other sign. The initial-state part is from the Kohn–Sham core level in the ground state, and the screening part is the rest, which is negative where the electrons screen the hole better than at the reference. The final state is the one that an SCF with a closed shell reached, and there are no satellites, widths or intensities. Few atoms lie beside a dilute defect, so a shift doesn't show that its peak could be seen. A small v is a vacancy.", "lab_check": "This method missed its lab check, whose mark was a mean miss of 25%. On 36 shifts of a host's atom with one or two known bonds changed, r²SCAN's mean miss was 0.63 eV, or 56% of the measured shifts' mean size (59% in HSE06 and 52% in PBEsol). Of the 34 that were measured at 0.3 eV or more, it gave 33 the right sign and 1 almost no shift, but it gave the smaller shift of Si–H in silicon the wrong sign. All are lines of O, C, Si, Ge or As, so no metal's line was checked, and none was measured at a lone defect in a bulk crystal. They are of the same bond at a surface, at an interface or in a film, where its strain, screening and charge differ. Our shift was too large in 13 of the 14 where our defect was charged (mostly O–H), and too small in 15 of the 22 where it was neutral. On 6 shifts between two forms of a guest, mostly in heavily doped or implanted samples, r²SCAN's mean miss was 2.55 eV (89%), with every sign right. Most of that miss is from two shifts in SiO₂ between forms of opposite charge, which it made about 2.5 times too large.", "known_error": "In our tests in r²SCAN, a cell about twice as large moved 35 shifts at 16 charged defects by a mean 0.02 eV (1.5% of their mean size) and at most 0.08, and 12 shifts at 6 neutral ones by a mean 0.04 eV (6%) and at most 0.15, at a deep defect in silicon. A cutoff of 600 eV with harder PAW files for the light elements moved 20 shifts by a mean 0.01 eV (0.7%). Like atoms' core levels in the perfect cells differ by up to 0.04 eV, and mostly by under 0.01, so a shift of under 0.1 eV means little. Searching 61 defects again, with three times the random moves, found a lower state at 7 of their 183 stable charges (4%).", "notes": ["With one k-point, atoms that should be alike beside a deep defect in silicon can differ in their places and shifts, and the most shifted of them is the one given. This host's narrow gap probably gives it the same error.", "In our tests on a few gas molecules, the frozen core of this PAW file for Si made Si 2p shifts about 10% larger than all-electron ΔSCF's in PySCF with bonds to F or Cl, and about 20% with bonds to O.", "This PAW file for As freezes the shallow 3d shell that holds the hole, which can put its shifts off, above all beside O or F. "], "lines": [{"line": "Cu 2p", "atom": "Cu1", "which": "the defect's own Cu", "neighbours_in_r²SCAN": "3 As at 2.35 Å and 1 Si at 2.40 Å", "Bader_charge_in_r²SCAN_e": 0.09, "against": "the line of Cu_Ga(-2) in the same crystal", "no_value": {"r²SCAN": "With the core hole, the far atoms feel about half of the usual charge or less, by a rough test of ours. So unless a filled defect level is only polarised, the valence band may have given the defect much of an electron, leaving a hole spread over the cell, whose energy this cell can't give."}}, {"line": "Si 2p", "atom": "Si2", "which": "the defect's own Si", "neighbours_in_r²SCAN": "1 Cu at 2.40 Å and 3 Ga at 2.40 to 2.41 Å", "Bader_charge_in_r²SCAN_e": 0.06, "against": "the line of Si_Ga(+1) in the same crystal", "no_value": {"r²SCAN": "With the core hole, the far atoms feel about half of the usual charge or less, by a rough test of ours. So unless a filled defect level is only polarised, the valence band may have given the defect much of an electron, leaving a hole spread over the cell, whose energy this cell can't give."}}, {"line": "As 3d", "atom": "As5", "which": "the As whose bonds the defect changes most, or one of several such, which is on or near a site of its own, 2.4 Å from the nearest part of the defect", "neighbours_in_r²SCAN": "1 Cu at 2.35 Å and 3 Ga at 2.43 to 2.46 Å", "Bader_charge_in_r²SCAN_e": -0.61, "against": "the line of As in the perfect crystal", "shift_eV": {"r²SCAN": -0.61, "HSE06": -0.62, "PBEsol": -0.57}, "agreement_between_methods": "The three methods agree on the sign. They span 0.05 eV, or 8% of their mean size.", "parts_in_r²SCAN_eV": {"initial_state": -0.54, "screening": -0.07}, "alignment_and_images_included_in_r²SCAN_eV": -0.19, "reference_sites_in_r²SCAN": [{"neighbours": "4 Ga at 2.45 Å", "Bader_charge_e": -0.67}]}], "structure_in_r²SCAN": {"shape": "One Cu lies on a 4-fold site of Ga, with 3 As at 2.35 Å and 1 Si at 2.40 Å. One Si lies on a 4-fold site of As, with 1 Cu at 2.40 Å and 3 Ga at 2.40 to 2.41 Å. Those two atoms are 2.40 Å apart.", "largest_force_eV_per_Å": 0.02, "triplet_above_the_closed_shell_at_this_structure_and_k_point_eV": 0.32, "nearest_and_most_shifted_atoms": {"columns": "atom, x, y and z (Å from the defect's middle), Bader charge (e), and initial-state shift (eV; As 3d, Cu 2p, Ga 2p and Si 2p) from its own site in the perfect crystal, or for one of the defect's own atoms from its reference. The initial-state shifts of Ga are rough here, with the d shell frozen, which has moved them by up to 0.6 eV, or more than their size", "rows": ["Cu1 -0.697 0.696 0.685 +0.09 +1.47", "Si2 0.697 -0.696 -0.685 +0.06 -2.08", "As3 -1.970 -0.824 1.949 -0.60 -0.44", "As4 0.824 1.969 1.948 -0.60 -0.44", "As5 -1.983 1.983 -0.806 -0.61 -0.54", "Ga6 2.108 -2.108 0.651 +0.49 -0.60", "Ga7 2.092 0.680 -2.091 +0.49 -0.54", "Ga8 -0.681 -2.091 -2.090 +0.49 -0.54", "Ga9 -0.590 3.409 3.389 +0.65 -0.12", "Ga10 -3.410 0.589 3.390 +0.65 -0.12", "Ga11 -3.428 3.427 0.569 +0.66 -0.20", "Ga12 -0.675 3.471 -2.208 +0.66 -0.38", "Ga13 -3.472 0.674 -2.208 +0.66 -0.38", "Ga14 -0.662 -2.208 3.455 +0.66 -0.37", "Ga15 2.208 0.661 3.455 +0.66 -0.37", "As16 3.625 -0.783 2.068 -0.67 -0.30"]}, "references": {"Cu_Ga(-2)": "One Cu lies on a 4-fold site of Ga, with 4 As at 2.35 to 2.36 Å.", "Si_Ga(+1)": "One Si lies on a 4-fold site of Ga, with 4 As at 2.39 Å."}, "primitive_cell_Å": ["2.8340 -2.8341 0.0000", "-2.8340 0.0000 -2.8340", "2.8340 2.8341 0.0000"], "supercell_matrix": [[3, 6, 3], [3, 0, 3], [3, 0, -3]], "nearest_image_Å": 17}, "run_times": ["r²SCAN relaxation in VASP, with core levels and a triplet's single point, 3 runs (216 atoms): 1,169 to 7,654 s each on 16 vCPUs (AMD EPYC).", "r²SCAN relaxation of the perfect cell in VASP, with core levels (216 atoms): 655 s on 16 vCPUs (AMD EPYC).", "r²SCAN single point in VASP, and its Bader charges in critic2, 4 runs (216 atoms): 976 to 1,547 s each on 16 vCPUs (AMD EPYC, Intel Xeon).", "r²SCAN single points without a core hole and with each, in VASP, from a semilocal warm-up, 4 runs (216 atoms): 717 to 3,015 s each on 16 vCPUs (AMD EPYC, Intel Xeon).", "HSE06 single point without a core hole, in VASP, from a semilocal warm-up, 2 runs (216 atoms): 1,531 to 2,881 s each on 16 vCPUs (AMD EPYC).", "HSE06 single point with a core hole, in VASP, from a semilocal warm-up, 2 runs (216 atoms): 2,286 to 4,126 s each on 16 vCPUs (AMD EPYC).", "PBEsol single points without a core hole and with each, in VASP, from a semilocal warm-up, 2 runs (216 atoms): 564 to 1,201 s each on 16 vCPUs (AMD EPYC, Intel Xeon).", "PBEsol single point without a core hole, in VASP, from a semilocal warm-up (216 atoms): 140 s on 16 vCPUs (Intel Xeon)."]}